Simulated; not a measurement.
{"material": "TiAl(101) on CaF₂(110) (fluorite structure)", "family": "metal films on oxides and halides", "design": {"metal": "TiAl(101)", "substrate": "CaF2(110)"}, "interface": "TiAl(101) on CaF₂(110) (fluorite structure)", "metal_structure": "L1₀", "model": "A clean film on a clean face, at 0 K. It is strained to a common cell with at least six of its atoms to a layer, and never to a smaller one or a multiple of that, even where the two lattices match, so it usually meets the face at many different sites. The work of adhesion is the work to part them, or twice the metal's surface energy if that is less. The contact angle follows from it by the Young–Dupré equation.", "method": "r²SCAN+rVV10 with PAW at 450 eV, in the DFT code. The learned potential PET-MAD searched for the face's reconstruction and the film's placing, and DFT relaxed the lowest that it found, with the ceramic's lower half held and the film's outer layers rigid. There is no dipole correction. Each material's crystal and surface energy, and an insulator's band edges, were calculated once beforehand, and aren't among this design's timed runs.", "check_against_measurements": {"summary": "The work of adhesion was compared with published wetting, mostly read at second hand (Harding 1970, Ogino 1973, Li 1992, Gladkikh 2015, and others). Nearly all is of liquid drops, whose works were divided by 0.78, the median ratio of the liquids' measured tensions to the calculated surface energies. On 46 pairs, changes were 0.73 J/m² off, against 0.84 for predicting none, but changes of substrate alone were no better than predicting none, and Fe, Co and Ni on silica came out about 1 J/m² too low. So the least change is supported only for a change of metal. A single contact angle, fitted to all pairs, does better, at 0.60. Pairs that reacted in the laboratory were left out, though some are allowed here, such as Ti on MgO. The angle was not scored, and the height and the barrier are unchecked. Three pairs that were found later, on Y₂O₃ and BaTiO₃, were missed by 0.4 to 0.6 J/m², and leave those figures nearly as they are. Only 16 of the listed crystals were compared, so the rest are unchecked, as are films of Sb, Bi and compounds.", "properties": {"work of adhesion": {"bar": "missed, with an error in a change of 0.73 J/m² where at most 0.45 was allowed, and 73% of signs right where 80% were needed", "least_change_taken_as_resolved": "0.8 J/m²"}}, "failed": {"a work of adhesion's change between two substrates": "an error in a change of 0.68 J/m², against a bar of 0.45 and 0.60 for predicting no change"}}, "warnings": ["The film is perfectly ordered, and none of its elements is let gather at a face. Its contact angle is only formal."], "work_of_adhesion_J_per_m2": 0.68, "work_to_part_J_per_m2": 0.68, "work_to_part_before_sides_relax_J_per_m2": 1.4, "work_to_part_by_PET_MAD_J_per_m2": 0.7, "given_back_as_sides_relax_J_per_m2": {"film": 0.2, "ceramic": 0.51}, "contact_angle_degrees": 132, "metal_surface_energy_J_per_m2": 2.05, "ceramic_surface_energy_mean_of_both_faces_J_per_m2": 0.86, "first_layer_above_highest_ceramic_atom_angstrom": 2.16, "first_layer_to_nearest_ceramic_atom": {"Al–F": {"least_angstrom": 3.24, "mean_angstrom": 3.43, "film_atoms": 6, "film_atoms_near_the_least": 5, "near_means_within_angstrom": 0.35}, "Al–Ca": {"least_angstrom": 3.05, "mean_angstrom": 3.6, "film_atoms": 6, "film_atoms_near_the_least": 2, "near_means_within_angstrom": 0.35}, "Ti–F": {"least_angstrom": 1.95, "mean_angstrom": 2.58, "film_atoms": 6, "film_atoms_near_the_least": 4, "near_means_within_angstrom": 0.35}, "Ti–Ca": {"least_angstrom": 3.36, "mean_angstrom": 3.45, "film_atoms": 6, "film_atoms_near_the_least": 6, "near_means_within_angstrom": 0.35}}, "in_the_top_angstrom_of_a_cell_of_the_bare_face": "2 F and 1 Ca", "area_angstrom2": 83.0, "film_principal_strains": [0.0352, -0.0349], "angle_as_laid_between_film_shortest_in_plane_bond_and_face_shortest_repeat_degrees": 90.0, "k_mesh": [5, 2, 1], "electron_barrier_with_HSE06_edges_eV": 2.76, "ceramic_HSE06_gap_on_its_mesh_eV": 9.53, "barrier_range_over_the_middle_atoms_eV": 1.53, "barrier_definition": "The bulk's HSE06 conduction edge, lined up on the electrostatic potential at the slab's middle atoms, less the slab's r²SCAN+rVV10 Fermi level. The range is the span of those atoms' line-ups. That span is between single sites of a thin, relaxed slab, and isn't the mean's error. In 173 test designs the innermost atoms alone moved the mean by at most about 0.25 eV.", "bulk_HSE06_and_r2SCAN_edges_seconds_on_16_CPUs": 4, "crystals": ["TiAl is indexed in P4/mmm, with a = 2.806 Å, c = 4.057 Å, as DFT relaxed it. It started from the Materials Project's entry mp-1953, which PET-MAD relaxed first."], "structure_relaxed_by_PET_MAD": {"cell_angstrom": [[0.0, 5.416, 0.0], [-15.319, 0.0, 0.0], [0.0, 0.0, 28.646]], "elements": ["F", "F", "F", "F", "F", "F", "F", "F", "Ca", "Ca", "Ca", "Ca", "F", "F", "F", "F", "F", "F", "F", "F", "Ca", "Ca", "Ca", "Ca", "F", "F", "F", "F", "F", "F", "F", "F", "Ca", "Ca", "Ca", "Ca", "F", "F", "F", "F", "F", "F", "F", "F", "Ca", "Ca", "Ca", "Ca", "F", "F", "F", "F", "F", "F", "F", "F", "Ca", "Ca", "Ca", "Ca", "Ti", "Ti", "Ti", "Ti", "Ti", "Ti", "Al", "Al", "Al", "Al", "Al", "Al", "Ti", "Ti", "Ti", "Ti", "Ti", "Ti", "Al", "Al", "Al", "Al", "Al", "Al", "Ti", "Ti", "Ti", "Ti", "Ti", "Ti", "Al", "Al", "Al", "Al", "Al", "Al", "Ti", "Ti", "Ti", "Ti", "Ti", "Ti", "Al", "Al", "Al", "Al", "Al", "Al"], "positions_angstrom": [[-9.575, 4.127, 5.501], [-5.745, 4.127, 5.501], [-1.915, 4.127, 5.501], [-13.404, 4.127, 5.501], [-9.575, 1.294, 5.5], [-5.745, 1.294, 5.5], [-1.915, 1.294, 5.5], [-13.404, 1.294, 5.5], [-11.49, 0.002, 5.657], [-7.66, 0.002, 5.657], [-3.83, 0.002, 5.657], [-0.0, 0.002, 5.657], [-11.49, 1.362, 7.443], [-7.66, 1.362, 7.443], [-3.83, 1.362, 7.443], [-0.0, 1.362, 7.443], [-11.49, 4.058, 7.443], [-7.66, 4.058, 7.443], [-3.83, 4.058, 7.443], [-0.0, 4.058, 7.443], [-9.574, 2.71, 7.361], [-5.745, 2.71, 7.361], [-1.915, 2.71, 7.361], [-13.404, 2.71, 7.361], [-9.574, 4.062, 9.341], [-5.745, 4.062, 9.341], [-1.915, 4.062, 9.341], [-13.404, 4.062, 9.341], [-9.574, 1.354, 9.341], [-5.745, 1.354, 9.341], [-1.915, 1.354, 9.341], [-13.404, 1.354, 9.341], [-11.489, 0.0, 9.342], [-7.66, 0.0, 9.342], [-3.83, 0.0, 9.342], [0.0, 0.0, 9.342], [-11.466, 1.379, 11.55], [-7.837, 1.289, 11.318], [-3.653, 1.291, 11.31], [-0.022, 1.384, 11.548], [-11.648, 4.082, 11.364], [-7.634, 3.98, 11.186], [-3.853, 3.98, 11.181], [0.158, 4.086, 11.364], [-9.544, 2.781, 11.208], [-5.745, 2.624, 11.229], [-1.942, 2.782, 11.205], [-13.405, 2.679, 11.209], [-9.559, 4.288, 13.027], [-5.739, 3.895, 13.096], [-1.932, 4.276, 13.026], [-13.406, 4.082, 13.838], [-8.573, 1.574, 14.093], [-5.74, 1.174, 12.964], [-2.885, 1.552, 14.084], [-13.397, 1.276, 13.847], [-11.515, -0.106, 13.317], [-7.492, -0.156, 13.077], [-3.987, -0.154, 13.062], [0.01, -0.095, 13.319], [-13.452, 4.11, 16.008], [-8.349, 4.157, 16.346], [-18.508, 4.16, 16.335], [-13.44, 6.815, 15.964], [-8.328, 6.872, 15.988], [-18.465, 6.863, 15.983], [-10.873, 5.486, 16.327], [-5.73, 5.502, 16.169], [-15.934, 5.491, 16.329], [-10.9, 2.792, 16.209], [-5.751, 2.814, 16.172], [-15.919, 2.788, 16.218], [-9.844, 4.138, 18.568], [-4.752, 4.149, 18.538], [-14.944, 4.139, 18.537], [-9.828, 6.854, 18.522], [-4.712, 6.86, 18.507], [-14.915, 6.854, 18.54], [-12.428, 5.493, 18.466], [-7.29, 5.516, 18.49], [-17.512, 5.511, 18.518], [-12.41, 2.782, 18.438], [-7.288, 2.783, 18.486], [-17.494, 2.783, 18.492], [-11.463, 4.146, 20.839], [-6.357, 4.146, 20.839], [-16.57, 4.146, 20.839], [-11.463, 6.854, 20.839], [-6.357, 6.854, 20.839], [-16.57, 6.854, 20.839], [-14.016, 5.5, 20.839], [-8.91, 5.5, 20.839], [-19.123, 5.5, 20.839], [-14.016, 2.792, 20.839], [-8.91, 2.792, 20.839], [-19.123, 2.792, 20.839], [-13.116, 4.146, 23.146], [-8.009, 4.146, 23.146], [-18.222, 4.146, 23.146], [-13.116, 6.854, 23.146], [-8.009, 6.854, 23.146], [-18.222, 6.854, 23.146], [-10.563, 5.5, 23.146], [-5.456, 5.5, 23.146], [-15.669, 5.5, 23.146], [-10.563, 2.792, 23.146], [-5.456, 2.792, 23.146], [-15.669, 2.792, 23.146]]}, "structure_relaxed_by_DFT": {"cell_angstrom": [[0.0, 5.416, 0.0], [-15.319, 0.0, 0.0], [0.0, 0.0, 28.646]], "elements": ["F", "F", "F", "F", "F", "F", "F", "F", "Ca", "Ca", "Ca", "Ca", "F", "F", "F", "F", "F", "F", "F", "F", "Ca", "Ca", "Ca", "Ca", "F", "F", "F", "F", "F", "F", "F", "F", "Ca", "Ca", "Ca", "Ca", "F", "F", "F", "F", "F", "F", "F", "F", "Ca", "Ca", "Ca", "Ca", "F", "F", "F", "F", "F", "F", "F", "F", "Ca", "Ca", "Ca", "Ca", "Ti", "Ti", "Ti", "Ti", "Ti", "Ti", "Al", "Al", "Al", "Al", "Al", "Al", "Ti", "Ti", "Ti", "Ti", "Ti", "Ti", "Al", "Al", "Al", "Al", "Al", "Al", "Ti", "Ti", "Ti", "Ti", "Ti", "Ti", "Al", "Al", "Al", "Al", "Al", "Al", "Ti", "Ti", "Ti", "Ti", "Ti", "Ti", "Al", "Al", "Al", "Al", "Al", "Al"], "positions_angstrom": [[-9.575, 4.127, 5.501], [-5.745, 4.127, 5.501], [-1.915, 4.127, 5.501], [-13.404, 4.127, 5.501], [-9.575, 1.294, 5.5], [-5.745, 1.294, 5.5], [-1.915, 1.294, 5.5], [-13.404, 1.294, 5.5], [-11.49, 0.002, 5.657], [-7.66, 0.002, 5.657], [-3.83, 0.002, 5.657], [-0.0, 0.002, 5.657], [-11.49, 1.362, 7.443], [-7.66, 1.362, 7.443], [-3.83, 1.362, 7.443], [-0.0, 1.362, 7.443], [-11.49, 4.058, 7.443], [-7.66, 4.058, 7.443], [-3.83, 4.058, 7.443], [-0.0, 4.058, 7.443], [-9.574, 2.71, 7.361], [-5.745, 2.71, 7.361], [-1.915, 2.71, 7.361], [-13.404, 2.71, 7.361], [-9.574, 4.062, 9.341], [-5.745, 4.062, 9.341], [-1.915, 4.062, 9.341], [-13.404, 4.062, 9.341], [-9.574, 1.354, 9.341], [-5.745, 1.354, 9.341], [-1.915, 1.354, 9.341], [-13.404, 1.354, 9.341], [-11.489, 0.0, 9.342], [-7.66, 0.0, 9.342], [-3.83, 0.0, 9.342], [0.0, 0.0, 9.342], [-11.437, 1.34, 11.45], [-7.823, 1.268, 11.25], [-3.673, 1.276, 11.242], [-0.05, 1.345, 11.45], [-11.64, 4.044, 11.3], [-7.625, 3.959, 11.138], [-3.865, 3.961, 11.132], [0.157, 4.047, 11.298], [-9.535, 2.758, 11.246], [-5.744, 2.619, 11.232], [-1.954, 2.762, 11.246], [-13.404, 2.645, 11.349], [-9.567, 4.358, 12.871], [-5.74, 3.891, 13.04], [-1.918, 4.378, 12.851], [-13.403, 4.079, 13.648], [-8.623, 1.615, 13.916], [-5.749, 1.124, 12.847], [-2.916, 1.646, 13.908], [-13.396, 1.309, 13.594], [-11.514, -0.107, 13.245], [-7.498, -0.17, 13.053], [-3.987, -0.159, 13.043], [0.029, -0.102, 13.245], [-13.424, 4.138, 15.928], [-8.314, 4.206, 16.283], [-18.503, 4.213, 16.272], [-13.414, 6.855, 15.832], [-8.317, 6.932, 15.844], [-18.453, 6.918, 15.844], [-10.853, 5.524, 16.224], [-5.715, 5.545, 16.082], [-15.918, 5.536, 16.221], [-10.867, 2.826, 16.118], [-5.75, 2.844, 16.103], [-15.915, 2.83, 16.117], [-9.848, 4.159, 18.493], [-4.766, 4.174, 18.46], [-14.948, 4.167, 18.449], [-9.816, 6.871, 18.432], [-4.69, 6.882, 18.43], [-14.909, 6.882, 18.451], [-12.422, 5.519, 18.367], [-7.284, 5.55, 18.407], [-17.502, 5.54, 18.43], [-12.404, 2.799, 18.337], [-7.285, 2.8, 18.404], [-17.491, 2.807, 18.396], [-11.474, 4.161, 20.738], [-6.368, 4.161, 20.738], [-16.58, 4.161, 20.738], [-11.474, 6.869, 20.738], [-6.368, 6.869, 20.738], [-16.58, 6.869, 20.738], [-14.027, 5.515, 20.738], [-8.921, 5.515, 20.738], [-19.133, 5.515, 20.738], [-14.027, 2.807, 20.738], [-8.921, 2.807, 20.738], [-19.133, 2.807, 20.738], [-13.126, 4.161, 23.045], [-8.02, 4.161, 23.045], [-18.233, 4.161, 23.045], [-13.126, 6.869, 23.045], [-8.02, 6.869, 23.045], [-18.233, 6.869, 23.045], [-10.573, 5.515, 23.045], [-5.467, 5.515, 23.045], [-15.68, 5.515, 23.045], [-10.573, 2.807, 23.045], [-5.467, 2.807, 23.045], [-15.68, 2.807, 23.045]]}, "notes_on_the_results": {"warnings": ["The ceramic's top, from which the height is taken, is at its highest F, and 0.74 Å above the bare face's. Of the atoms in its outer 1 Å, 4 of 8 F have risen by 0.41 to 0.74 Å, 2 of 4 Ca have risen by 0.22 Å and 4 of 8 F have sunk by 0.14 to 0.33 Å. The rest have kept their heights within 0.1 Å."]}, "run_times": ["search of a film's placings with PET-MAD (108 atoms): 160 s on 16 vCPUs (AMD EPYC).", "r²SCAN+rVV10 relaxation of a slab, 5 runs (48 to 108 atoms): 44 to 609 s each on 16 vCPUs (AMD EPYC).", "r²SCAN+rVV10 levels of a slab (108 atoms): 53 s on 16 vCPUs (AMD EPYC)."]}